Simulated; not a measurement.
{"formula": "Na5H29I2O24", "space_group": "P-1", "property": "band gap", "method": {"name": "HSE06, without phonons or spin–orbit coupling, but for the values that name the coupling", "program": "dft", "known_error": "In our tests on 150 semiconductors to which it gave 1 to 4 eV, HSE06 missed the measured gap by 0.3 eV on average, and was up to about 1 eV too narrow in ionic ones."}, "notes": ["The change that spin–orbit coupling makes to the gap is from HSE06 made self-consistent with it.", "Coordinates of k are in the reciprocal axes of the conventional cell."], "caution": "The crystal's structure or ground state is in some doubt; see the notes after the results.", "structure": {"cell": {"a": 8.915, "b": 8.98, "c": 8.599, "alpha": 122.31, "beta": 97.62, "gamma": 95.81}, "sites": [["Na", "1a", 0, 0, 0], ["Na", "2i", 0.1064, 0.6096, 0.8489], ["Na", "2i", 0.3761, 0.3617, 0.6279], ["H", "1c", 0, 0.5, 0], ["H", "2i", -0.0781, 0.6844, 0.6276], ["H", "2i", 0.0433, 0.8227, 0.2141], ["H", "2i", 0.1634, 0.1737, 0.6748], ["H", "2i", 0.0769, 0.8027, 0.646], ["H", "2i", 0.1595, 0.3569, 0.8569], ["H", "2i", 0.1792, 0.5763, 0.1767], ["H", "2i", 0.2038, 0.933, 0.2544], ["H", "2i", 0.2775, 0.3231, 0.2654], ["H", "2i", 0.2533, 0.0944, 0.9203], ["H", "2i", 0.3017, 0.5278, 0.4208], ["H", "2i", 0.3457, 0.0791, 0.0766], ["H", "2i", 0.3966, 0.7431, 0.8099], ["H", "2i", 0.4295, 0.7112, 0.9696], ["H", "2i", 0.4366, 0.7469, 0.2437], ["I", "2i", 0.4056, 0.9532, 0.616], ["O", "2i", 0.0278, 0.7447, 0.7003], ["O", "2i", 0.1445, 0.2941, 0.7169], ["O", "2i", 0.1142, 0.4708, 0.0634], ["O", "2i", 0.107, 0.8687, 0.1598], ["O", "2i", 0.2128, 0.981, 0.6527], ["O", "2i", 0.256, 0.1208, 0.0464], ["O", "2i", 0.2811, 0.4086, 0.4001], ["O", "2i", 0.3813, 0.0329, 0.437], ["O", "2i", 0.3578, 0.7199, 0.4112], ["O", "2i", 0.3667, 0.6562, 0.8423], ["O", "2i", 0.4799, 0.2178, 0.8027], ["O", "2i", 0.476, 0.914, 0.7935]], "relaxed_in": "r²SCAN+rVV10", "starting_structure": "a calculated one from the Materials Project"}, "values": {"band_gap_eV": 3.89, "gap_type": "direct", "valence_top_at": "Γ", "conduction_bottom_at": "Γ", "least_direct_gap_eV": 3.89, "band_gap_with_spin_orbit_eV": 3.89, "least_direct_gap_with_spin_orbit_eV": 3.89}, "ground_state": {"method": "r²SCAN+rVV10", "program": "dft", "energy_above_hull_meV_per_atom": 26, "band_gap_eV": 2.71, "band_gap_with_spin_orbit_eV": 2.71, "magnetic_order": "none"}, "notes_on_the_results": {"notes": ["The valence bands are as high at the zone-boundary point k = (0.5, 0.5, −0.5), to within 0.01 eV.", "The remaining notes are on the crystal's structure and ground state.", "The crystal's relaxation moved far from the starting structure."]}, "run_times": {"this_property": ["HSE06 single point with band energies (60 atoms, 3×3×3 k-mesh, bands at 7 k-points): 41 s on 32 vCPUs (AMD EPYC).", "HSE06 single point with band energies (60 atoms, 8 k-points, bands at 1 k-point): 26 s on 16 vCPUs (AMD EPYC).", "HSE06+SOC single point with band energies (60 atoms, 8 k-points, bands at 1 k-point): 89 s on 32 vCPUs (AMD EPYC).", "Together these used 76 vCPU-minutes."]}}